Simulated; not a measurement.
{"material": "amorphous Ti₀.₆Nb₀.₄O₂.₂ on InGaAs₂", "family": "amorphous insulators on silicon, germanium and other cubic channels", "design": {"channel": "InGaAs2", "host": "Ti", "guest": "Nb", "share": 0.4, "nitrogen": 0}, "what": "one cell of amorphous Ti₀.₆Nb₀.₄O₂.₂", "formula": "Nb12Ti18O66", "method": "Quenched from the melt with the learned potential PET-MAD, which also gave the vibrations, and relaxed with its cell in r²SCAN (our DFT code). The gap with vibrations is from one snapshot, so its difference from the gap at rest is noisy. A gap is at Γ. It passes over one filled level for every 20 anions, and up to as many empty ones that are spread over fewer than ten atoms. The optical permittivity is from r²SCAN in VASP.", "check_against_measurements": {"summary": "This method failed its check, against internal photoemission from one group on 12 channels and photoemission from seven groups on silicon. Between channels, a change in the insulator's conduction edge over the channel's valence edge was 0.68 eV off (root mean square), where 0.5 was allowed and predicting no change gives 0.70. A change of insulator was 0.69 eV off for electrons, against 0.64, and 0.87 for holes, against 0.92. Without silica, both were about twice as far off as predicting no change. Against internal photoemission, the conduction edges of insulators other than silica lay 0.5 eV too low on silicon, on average, and 0.5 eV too high on germanium. Barriers for holes were 0.7 eV too high on average, and Al₂O₃'s and HfO₂'s on silicon 0.9 to 2.3 eV too high. Nine of the alloy channels weren't compared, SiGe among them. The channel's gap, which the barrier for electrons subtracts, is unchecked, as are the density, the permittivity and the bonds.", "properties": {}}, "caveats": ["By our own rule, a cell is partly crystallised if its cations' strongest Bragg peak is over half a perfect crystal's. Glassy ones have 0.15 to 0.4 of it, and some lie between.", "The hybrid's gaps of these glasses can miss those of real films by about 2 eV either way. Silica's is 9.9 eV against a measured 8.9 (Afanas'ev and Stesmans, 2000)."], "quench_ps": 14.1, "partly_crystallised": false, "density_g_cm3": 3.298, "optical_permittivity_zz": 4.254, "gap_ev": {"r2scan": 3.384, "hse06": 4.523, "dielectric_dependent_pbe0": 5.145, "dielectric_dependent_pbe0_with_vibrations": 4.851}, "cations": {"Nb": {"anions_around": 5.583, "median_bond_angstrom": 1.961}, "Ti": {"anions_around": 5.167, "median_bond_angstrom": 1.902}}, "largest_force_left_ev_angstrom": 0.046, "structure_from_learned_potential": {"lattice_angstrom": [[11.534, 0.0, 0.0], [0.0, 11.534, 0.0], [0.0, 0.0, 11.534]], "sites_fractional": [["O", 0.8011, 0.7077, 0.2862], ["Ti", 0.2425, 0.9312, 0.4705], ["O", 0.7631, 0.1555, 0.1879], ["O", 0.0262, 0.1148, 0.2839], ["Ti", 0.4328, 0.2614, 0.345], ["Ti", 0.3969, 0.9802, 0.2551], ["O", 0.4458, 0.632, 0.7704], ["O", 0.2257, 0.4969, 0.9011], ["O", 0.1477, 0.392, 0.1096], ["O", 0.8693, 0.825, 0.4816], ["Nb", 0.5265, 0.7737, 0.749], ["O", 0.047, 0.6942, 0.924], ["Ti", 0.6241, 0.6049, 0.5283], ["O", 0.3878, 0.4299, 0.3353], ["O", 0.2701, 0.9953, 0.6142], ["Nb", 0.2838, 0.4131, 0.0245], ["Nb", 0.9988, 0.4656, 0.1625], ["O", 0.3242, 0.2589, 0.9889], ["Ti", 0.5997, 0.1762, 0.1613], ["O", 0.405, 0.0036, 0.9577], ["O", 0.9381, 0.4886, 0.0112], ["Nb", 0.1434, 0.6727, 0.5799], ["O", 0.0015, 0.9949, 0.0583], ["O", 0.6365, 0.6803, 0.6617], ["O", 0.3554, 0.8423, 0.8057], ["O", 0.6879, 0.8446, 0.1086], ["O", 0.741, 0.6438, 0.9523], ["O", 0.4344, 0.2561, 0.5056], ["O", 0.775, 0.5594, 0.4655], ["O", 0.1515, 0.8814, 0.9017], ["Nb", 0.7181, 0.8049, 0.9532], ["O", 0.1376, 0.8046, 0.7058], ["O", 0.0665, 0.7165, 0.39], ["O", 0.4966, 0.3084, 0.1888], ["O", 0.2158, 0.5499, 0.4976], ["O", 0.6085, 0.4581, 0.061], ["O", 0.2135, 0.0721, 0.0989], ["O", 0.081, 0.9719, 0.4897], ["O", 0.2492, 0.7821, 0.5062], ["Ti", 0.2891, 0.1075, 0.9642], ["Nb", 0.098, 0.0028, 0.1925], ["Nb", 0.9217, 0.6723, 0.4169], ["O", 0.6588, 0.2266, 0.5795], ["O", 0.2821, 0.7115, 0.9898], ["O", 0.9633, 0.314, 0.2042], ["Ti", 0.1749, 0.7127, 0.8505], ["O", 0.8008, 0.3026, 0.3777], ["Ti", 0.5149, 0.4711, 0.1945], ["Ti", 0.0264, 0.8534, 0.99], ["O", 0.6445, 0.0037, 0.4884], ["O", 0.3999, 0.9586, 0.4227], ["O", 0.6297, 0.751, 0.4312], ["O", 0.3698, 0.514, 0.1206], ["O", 0.4667, 0.6073, 0.487], ["O", 0.8048, 0.4702, 0.1732], ["Ti", 0.8814, 0.1997, 0.2766], ["Nb", 0.7689, 0.4938, 0.0087], ["O", 0.2168, 0.08, 0.8291], ["O", 0.9477, 0.5244, 0.319], ["O", 0.118, 0.8264, 0.1319], ["Nb", 0.2323, 0.707, 0.1538], ["O", 0.5055, 0.0561, 0.1603], ["O", 0.3606, 0.8563, 0.1409], ["O", 0.2127, 0.6064, 0.7208], ["O", 0.8459, 0.094, 0.4174], ["O", 0.527, 0.7795, 0.9441], ["Nb", 0.9404, 0.9549, 0.4183], ["O", 0.985, 0.6339, 0.5747], ["O", 0.664, 0.8576, 0.8069], ["O", 0.5426, 0.8878, 0.2937], ["O", 0.3114, 0.6737, 0.2908], ["O", 0.4913, 0.8532, 0.6151], ["O", 0.1166, 0.5984, 0.1628], ["Ti", 0.5745, 0.3408, 0.9172], ["O", 0.3516, 0.1436, 0.2981], ["Ti", 0.7767, 0.4558, 0.3381], ["O", 0.545, 0.2709, 0.7792], ["Ti", 0.5453, 0.8906, 0.4649], ["O", 0.2239, 0.9512, 0.3001], ["O", 0.5624, 0.6424, 0.203], ["O", 0.3793, 0.4068, 0.6754], ["O", 0.5854, 0.1896, 0.3409], ["Ti", 0.6918, 0.1528, 0.4535], ["Ti", 0.3512, 0.5082, 0.7856], ["Ti", 0.3438, 0.5645, 0.4061], ["Nb", 0.6499, 0.7609, 0.2535], ["O", 0.8695, 0.8494, 0.9385], ["Nb", 0.5216, 0.3238, 0.6254], ["O", 0.6029, 0.4546, 0.5904], ["O", 0.4368, 0.433, 0.905], ["O", 0.6002, 0.2195, 0.0083], ["O", 0.9632, 0.9049, 0.2731], ["Ti", 0.234, 0.9388, 0.752], ["O", 0.6231, 0.461, 0.318], ["Ti", 0.3932, 0.8472, 0.9795], ["O", 0.7299, 0.3946, 0.8904]]}, "structure_after_r2scan": {"lattice_angstrom": [[11.1, 0.269, -0.208], [0.269, 11.691, 0.118], [-0.208, 0.118, 11.779]], "sites_fractional": [["O", 0.7865, 0.7156, 0.2835], ["Ti", 0.2495, 0.9294, 0.4846], ["O", 0.7621, 0.1784, 0.1904], ["O", 0.0259, 0.0943, 0.2698], ["Ti", 0.4263, 0.2855, 0.3455], ["Ti", 0.3779, 0.0205, 0.2735], ["O", 0.4348, 0.6288, 0.7503], ["O", 0.2137, 0.4513, 0.8951], ["O", 0.1593, 0.3805, 0.1188], ["O", 0.8602, 0.8326, 0.4606], ["Nb", 0.527, 0.7633, 0.7397], ["O", 0.0183, 0.7068, 0.916], ["Ti", 0.63, 0.609, 0.5292], ["O", 0.3821, 0.4469, 0.3299], ["O", 0.2568, 0.9987, 0.6259], ["Nb", 0.2896, 0.3927, 0.0215], ["Nb", 0.0101, 0.464, 0.1638], ["O", 0.3398, 0.2398, 0.998], ["Ti", 0.5897, 0.1957, 0.1606], ["O", 0.4522, 0.9546, 0.9765], ["O", 0.9444, 0.4642, 0.0116], ["Nb", 0.1362, 0.6795, 0.5746], ["O", 0.0258, 0.0076, 0.0449], ["O", 0.6504, 0.6784, 0.6626], ["O", 0.3634, 0.8455, 0.8009], ["O", 0.6492, 0.8393, 0.1108], ["O", 0.7651, 0.6571, 0.9706], ["O", 0.4361, 0.2849, 0.5004], ["O", 0.7724, 0.5584, 0.4551], ["O", 0.1245, 0.8841, 0.873], ["Nb", 0.7016, 0.8106, 0.9635], ["O", 0.1324, 0.7993, 0.6875], ["O", 0.0688, 0.7181, 0.4064], ["O", 0.4757, 0.3241, 0.1808], ["O", 0.2224, 0.5509, 0.5104], ["O", 0.6109, 0.4709, 0.0678], ["O", 0.2617, 0.0321, 0.1241], ["O", 0.0808, 0.962, 0.4824], ["O", 0.2634, 0.7793, 0.5088], ["Ti", 0.3512, 0.0793, 0.0032], ["Nb", 0.1029, 0.9795, 0.183], ["Nb", 0.9157, 0.6704, 0.4123], ["O", 0.6654, 0.2294, 0.578], ["O", 0.2674, 0.6958, 0.9488], ["O", 0.9781, 0.3221, 0.2424], ["Ti", 0.1467, 0.7154, 0.8334], ["O", 0.805, 0.2992, 0.3883], ["Ti", 0.5156, 0.4845, 0.1912], ["Ti", 0.0182, 0.8558, 0.9819], ["O", 0.6502, 0.0145, 0.4864], ["O", 0.3979, 0.9935, 0.4409], ["O", 0.622, 0.7602, 0.4339], ["O", 0.3493, 0.5306, 0.1093], ["O", 0.472, 0.6084, 0.483], ["O", 0.816, 0.4796, 0.1739], ["Ti", 0.8907, 0.2019, 0.2804], ["Nb", 0.7746, 0.5023, 0.0116], ["O", 0.2669, 0.0586, 0.8689], ["O", 0.9517, 0.5311, 0.3263], ["O", 0.1232, 0.8157, 0.1087], ["Nb", 0.2495, 0.6786, 0.1351], ["O", 0.4828, 0.0852, 0.1532], ["O", 0.3665, 0.7909, 0.1183], ["O", 0.1898, 0.5974, 0.7272], ["O", 0.8488, 0.0907, 0.4064], ["O", 0.5332, 0.7277, 0.9301], ["Nb", 0.9426, 0.9484, 0.3978], ["O", 0.9717, 0.6378, 0.5705], ["O", 0.6468, 0.8583, 0.8149], ["O", 0.5232, 0.9065, 0.2994], ["O", 0.2872, 0.6703, 0.2884], ["O", 0.4933, 0.8542, 0.6104], ["O", 0.0981, 0.5964, 0.154], ["Ti", 0.5797, 0.3476, 0.9118], ["O", 0.3325, 0.1707, 0.3083], ["Ti", 0.7911, 0.4492, 0.3368], ["O", 0.5581, 0.2767, 0.7783], ["Ti", 0.5454, 0.9065, 0.469], ["O", 0.2362, 0.942, 0.3094], ["O", 0.5412, 0.6438, 0.2252], ["O", 0.3802, 0.4115, 0.6813], ["O", 0.5796, 0.2019, 0.3377], ["Ti", 0.6954, 0.1616, 0.4511], ["Ti", 0.3381, 0.5097, 0.7843], ["Ti", 0.3368, 0.5737, 0.4096], ["Nb", 0.6266, 0.7681, 0.2604], ["O", 0.8485, 0.8764, 0.9678], ["Nb", 0.531, 0.334, 0.6269], ["O", 0.6135, 0.4602, 0.598], ["O", 0.4372, 0.4367, 0.9101], ["O", 0.6044, 0.2302, 0.011], ["O", 0.976, 0.888, 0.2581], ["Ti", 0.2373, 0.9479, 0.7663], ["O", 0.6308, 0.4477, 0.3042], ["Ti", 0.4012, 0.8083, 0.9666], ["O", 0.7265, 0.4151, 0.8897]]}, "run_times": ["r²SCAN and HSE06 on the channel's crystal in our DFT code (8 atoms): 279 s on 16 vCPUs (AMD EPYC).", "melt, quench and vibrations of the glass with PET-MAD, 6 runs (96 atoms): 1,550 to 1,651 s each on 4 vCPUs (AMD EPYC).", "r²SCAN relaxation of the glass in our DFT code, 6 runs (96 atoms): 234 to 542 s each on 16 vCPUs (AMD EPYC).", "levels of the glass in our DFT code, once with HSE06 and twice with dielectric-dependent PBE0, 6 runs (96 atoms): 279 to 1,022 s each on 16 vCPUs (AMD EPYC, Intel Xeon).", "melt and quench of the insulator on the channel with PET-MAD, 10 runs (244 atoms): 596 to 1,836 s each on 16 vCPUs (AMD EPYC, Intel Xeon).", "r²SCAN relaxation of the stack in our DFT code, 10 runs (244 atoms): 278 to 617 s each on 16 vCPUs (AMD EPYC, Intel Xeon)."]}